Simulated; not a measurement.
{"formula": "Cu2GaCrO4", "space_group": "P-3m1", "property": "surface energy and band edges", "of": {"face": "(1 0 -1 0)", "termination": "CuO2, with GaCr at 0.86 Å beneath it as cut"}, "method": {"name": "r²SCAN+U (U = 1 eV on Cr) on a slab, with HSE06 for the band edges that are marked so", "program": "dft", "known_error": "Magnets with a gap are untested, and on ten faces of other crystals ionisation energies were on average 0.8 eV too low in r²SCAN and 0.4 eV off in HSE06, and up to 1.7 and 1.1 too low. No slab in those tests had a U."}, "notes": ["The slab was started in the crystal's magnetic order, and no other was tried at the face.", "The band edges are the crystal's own, and leave out the face's states in the gap.", "The moments are sizes, for each element's outermost atoms, however deep those lie. Each is within a sphere whose radius is about 0.4 of its atom's shortest bond, so a change in that bond at the face changes the value by that alone.", "The cut breaks 5.9 Cr–O (1.99 Å) and 5.9 Ga–O (1.99 Å) bonds per nm², for the two new faces together.", "With a U, the d or f electrons at a face may have several states, and no other was sought.", "The slab is bare and stoichiometric. A learned potential (PET-OMat) chose its cut and starting positions, from which r²SCAN+U relaxed it, with its middle held. A reconstruction may have been missed.", "The remaining notes are on the crystal's structure and ground state.", "In our tests on oxides, the gap in r²SCAN with a U missed measured ones by 0.5 eV on average, and was about as often too wide as too narrow.", "r²SCAN+U can choose the wrong magnetic order, or give one to a crystal that really has none."], "caution": "The crystal's structure or ground state is in some doubt; see the notes after the results.", "structure": {"cell": {"a": 2.969, "c": 11.415}, "sites": [["Cu", "2d", "1/3", "2/3", 0.2505], ["Ga", "1a", 0, 0, 0], ["Cr", "1b", 0, 0, 0.5], ["O", "2d", "1/3", "2/3", 0.0883], ["O", "2d", "1/3", "2/3", 0.4112]], "relaxed_in": "r²SCAN+U (U = 1 eV on Cr)", "starting_structure": "a calculated one from the Open Quantum Materials Database", "slab": {"atoms": 96, "thickness_A": 15.4, "surface_cell": {"a": 5.93, "b": 11.79, "gamma": 75.4}}}, "values": {"surface_energy_J_per_m2": 1.07, "ionisation_energy_eV": 5.23, "electron_affinity_eV": 3.53, "ionisation_energy_hse06_eV": 5.94, "electron_affinity_hse06_eV": 3.08, "gap_at_face_eV": 1.39, "filled_surface_states_above_valence_top_eV": 0.31, "tensile_surface_stress_averaged_over_directions_N_per_m": 1.3, "outer_atoms_move_out_from_slab_middle_A": {"O": -0.05, "Cu": -0.11}, "moment_within_spheres_of_topmost_atoms_μB": {"Cr": 2.37}, "their_moment_within_spheres_in_the_crystal_μB": {"Cr": 2.44}}, "ground_state": {"method": "r²SCAN+U", "program": "dft", "energy_above_hull_meV_per_atom": 0, "magnetic_order": "antiferromagnetic"}, "notes_on_the_results": {"notes": ["The remaining notes are on the crystal's structure and ground state.", "In its magnetic order, a distortion shifts atoms by up to 0.01 Å, which is averaged out in the structure that is given."]}, "run_times": {"this_property": ["The learned potential PET-OMat, first guess at the structure, which DFT may not use (32 atoms): 8 s on 4 vCPUs (AMD EPYC).", "The learned potential PET-OMat, screening and relaxations of candidate slabs, 6 runs: from 8 s (at most 96 atoms) to 8.4 min (at most 179 atoms, 7 faces) on 16 vCPUs, summing to 22 min.", "r²SCAN+U relaxation in a fixed cell, 9 runs (spin-polarised, cell with vacuum): from 50 s (64 atoms, 6 k-points, 4 steps) to 7.8 min (224 atoms, 4 k-points, 3 steps) on 16 vCPUs (AMD EPYC), summing to 44 min.", "r²SCAN+U relaxation in a fixed cell, 2 runs (14 k-points, spin-polarised, cell with vacuum, 4 steps): 12 min (160 atoms) and 24 min (224 atoms) on 32 vCPUs.", "r²SCAN+U single point, 12 runs (spin-polarised): from 19 s (32 atoms, 40 k-points) to 12 min (224 atoms, 10 k-points, cell with vacuum) on 16 vCPUs (AMD EPYC), summing to 62 min.", "r²SCAN+U single point, 3 runs (spin-polarised, cell with vacuum): from 9.2 min (224 atoms, 10 k-points) to 28 min (224 atoms, 30 k-points) on 32 vCPUs (AMD EPYC), summing to 55 min.", "r²SCAN+U single point with band energies, 4 runs (spin-polarised): from 11 s (32 atoms, 25 k-points, bands at 1 k-point) to 21 min (224 atoms, 10 k-points, bands at 14 k-points, cell with vacuum) on 16 vCPUs (AMD EPYC), summing to 38 min.", "r²SCAN+U single point with band energies (224 atoms, 10 k-points, bands at 13 k-points, spin-polarised, cell with vacuum): 20 min on 32 vCPUs (AMD EPYC).", "HSE06 single point with band energies (32 atoms, 25 k-points, bands at 4 k-points, spin-polarised): 2.2 min on 16 vCPUs (AMD EPYC).", "HSE06 single point (64 atoms, 6 k-points, spin-polarised, cell with vacuum): 6.6 min on 16 vCPUs (AMD EPYC).", "Together these used 106 vCPU-hours.", "These runs were for 5 cuts of its faces together."]}}